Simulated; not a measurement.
{"formula": "NbAuZnGa", "space_group": "Pmmm", "property": "plasma frequency and Fermi velocity", "method": {"name": "r²SCAN", "program": "The DFT code and BoltzTraP2 26.3.1", "known_error": "In our tests on 28 metals, its plasma frequencies missed the measured ones by 13% in the median and were mostly too high, most of all in the magnets Fe and FeSn, at 1.7 and 2.6 times the measured."}, "notes": ["BoltzTraP2 interpolated the bands from 504 irreducible k-points. The sums over the Fermi surface are at 300 K, without spin–orbit coupling. The plasma frequency is Drude's, unscreened. All electrons are taken to have one mean free path λ, which isn't calculated. Correlations that make electrons heavier are left out."], "structure": {"cell": {"a": 3.788, "b": 3.991, "c": 4.239}, "sites": [["Nb", "1a", 0, 0, 0], ["Au", "1g", 0, 0.5, 0.5], ["Zn", "1d", 0.5, 0, 0.5], ["Ga", "1f", 0.5, 0.5, 0]], "relaxed_in": "r²SCAN", "starting_structure": "a calculated one from the Alexandria database"}, "values": {"plasma_frequency_eV": 4.34, "rms_fermi_velocity_1e5_m_per_s": 5.68, "resistivity_times_mean_free_path_1e-16_ohm_m2": 16.0, "lowest_plasma_frequency_eV": 3.78, "highest_plasma_frequency_eV": 4.65, "resistivity_times_mean_free_path_along_best_axis_1e-16_ohm_m2": 12.9, "resistivity_times_mean_free_path_along_worst_axis_1e-16_ohm_m2": 20.8}, "ground_state": {"method": "r²SCAN", "program": "dft", "energy_above_hull_meV_per_atom": 59, "magnetic_order": "none"}, "notes_on_the_results": {"notes": ["The plasma frequency is 4.65 eV along a, 4.53 along b and 3.78 along c, with a root mean square of 4.34. On their own k-mesh, these sums have 0.36 states per eV and atom at the Fermi level.", "The resistivity times λ is 12.9 × 10⁻¹⁶ Ω m² along a, 16.1 along b and 20.8 along c, with a harmonic mean of 16.0."]}, "run_times": {"this_property": ["r²SCAN single point with band energies, 3 runs (4 atoms, 672 k-points): from 14 s (bands at 320 k-points) to 17 s (bands at 200 k-points) on 4 vCPUs (Intel Xeon), summing to 47 s.", "BoltzTraP2, band interpolation and Boltzmann transport, 2 runs (4 atoms, 4 bands): 11 s (200 irreducible k-points) and 12 s (504 irreducible k-points) on 4 vCPUs (AMD EPYC).", "Together these used 4.7 vCPU-minutes."]}}